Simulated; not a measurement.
{"series": "on hydroxylated monoclinic HfO₂(001), with 7.6 bridging OH per nm²: ZrCp(NMe₂)₃ loses one NMe₂ after another, the first as it arrives from the gas", "what_changes": "the number of ligands already lost", "about": "These values are gathered from the members' own records, and the series may have further members that aren't given here. A pair of members is compared in the methods that have both. The methods disagree on it if two put it in opposite orders, each by more than any stated margin, and it's otherwise too close to tell if one is within that margin. Signs are counted likewise. A percentage is null where the mean size is within the margin. Agreement between methods doesn't show that they're right.", "quantities": [{"quantity": "the reaction energy, in eV", "methods_and_checks": ["Plane-wave PAW DFT on slabs in VASP 6.6.1, with no zero-point terms. A learned potential proposed the structures, r²SCAN+rVV10 converged them, and any other method is a single point on those. This sort of step missed our check against measurements. Against 4 measured apparent activation energies, of silanes with silica's OH and of water with Al–CH₃, with zero-point terms added, r²SCAN+rVV10 was off by 0.27 eV on average (31% of their mean size), and too low in 2. On the same structures the error was 0.26 eV (30%) in HSE06-D3(BJ), 0.28 eV (33%) in rev-vdW-DF2, 0.48 eV (56%) in RPBE. Of 5 differences over 0.3 eV between those cases, r²SCAN+rVV10 had the right sign in 3, and was off by 0.45 eV (55%) on average. One reference was measured in supercritical CO₂, and one is our slope through two measured rates. No barrier of a metal precursor, or on a nitride, was checked. As a rough test of energies, one molecule's ligand exchanges in r²SCAN+rVV10 released this share of a whole cycle's measured heat, which includes the film's condensation: 72% for Al₂O₃. These checks, and any counts of repeated searches, are from calculations in our DFT code, another code. On our DFT code's structures for 81 cases, VASP's barriers and energies differed from that code's by a mean 0.016 eV in r²SCAN+rVV10 (1.4% of their mean size), by 0.009 eV or less in HSE06-D3(BJ) and RPBE (under 1%), and by 0.031 eV in rev-vdW-DF2 (3%). In the 38 quickest of 64 cases that were repeated whole, r²SCAN+rVV10's values differed by a median 0.013 eV (1%). But three of those searches ended with another path or site, and had values up to fourfold, or 1.5 eV, apart. RPBE has no dispersion term, so can put a state that dispersion binds, as it does a large adsorbed molecule, far too high. The methods' agreement is therefore also counted without it."], "members": [{"member": "1", "r²SCAN+rVV10": 0.22, "HSE06-D3(BJ)": 0.06, "rev-vdW-DF2": 0.06, "RPBE": -1.54}, {"member": "2", "note": "Its own record lists a doubt. Its largest rise ends at a product far above its lowest.", "r²SCAN+rVV10": 0.71, "HSE06-D3(BJ)": 0.62, "rev-vdW-DF2": 0.44, "RPBE": -1.08}], "agreement": {"margin": 0.03, "all methods but RPBE": {"on_each_member's_sign": {"agree": 2, "disagree": 0}, "on_each_pair's_order": {"agree": 1, "disagree": 0}}, "all methods": {"on_each_member's_sign": {"agree": 0, "disagree": 2}, "on_each_pair's_order": {"agree": 1, "disagree": 0}}, "HSE06-D3(BJ) against r²SCAN+rVV10": {"on_each_member's_sign": {"agree": 2, "disagree": 0}, "on_each_pair's_order": {"agree": 1, "disagree": 0}, "mean_difference": -0.125, "mean_absolute_difference_as_percent_of_the_mean_size": 26.9, "mean_absolute_difference_in_changes_between_members_as_percent_of_their_mean_size": 14.3}, "rev-vdW-DF2 against r²SCAN+rVV10": {"on_each_member's_sign": {"agree": 2, "disagree": 0}, "on_each_pair's_order": {"agree": 1, "disagree": 0}, "mean_difference": -0.215, "mean_absolute_difference_as_percent_of_the_mean_size": 46.2, "mean_absolute_difference_in_changes_between_members_as_percent_of_their_mean_size": 22.4}, "RPBE against r²SCAN+rVV10": {"on_each_member's_sign": {"agree": 0, "disagree": 2}, "on_each_pair's_order": {"agree": 1, "disagree": 0}, "mean_difference": -1.77, "mean_absolute_difference_as_percent_of_the_mean_size": 381.7, "mean_absolute_difference_in_changes_between_members_as_percent_of_their_mean_size": 6.1}}}]}